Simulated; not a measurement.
{"property": "adsorption energy beyond DFT", "adsorbate": "AlCl3", "adsorbate_name": "aluminium trichloride", "adsorbate_formula": "AlCl3", "surface": "bare TiN(100)", "series": ["Adsorption of the methylaluminium chlorides on bare TiN(100), changing the number of Cl", "Adsorption of compounds of Al on bare TiN(100), changing the ligands", "Adsorption of the compounds MCl3 on bare TiN(100), changing the central atom M", "Adsorption of AlCl3 on the bare (100) faces of cubic nitrides and carbides, changing the compound", "Adsorption of AlCl3 on the metals, nitrides and oxides that meet in selective deposition, changing the surface"], "definition": "The energy of the slab with one adsorbate, less those of the relaxed clean slab and the free adsorbate, so that a negative one means binding. It has no zero-point, thermal or spin–orbit term.", "slab": "The slab was cut from the bulk crystal, with 4 atomic layers. The lowest 2 are held at the bulk's places. Its cell has 52 Ti and 52 N, and one adsorbate on one side, which is 0.86 per nm².", "structures": "A value beyond DFT is from single points on r²SCAN+rVV10's lattice and structures, and not at its own minimum. The structure with the adsorbate is the lowest found in which it stays whole, from poses that learned potentials proposed. Its Al is bonded to 1 N of the surface; 3 of its Cl are each bonded to 1 Ti of the surface.", "methods": {"RPA": "Exact exchange and the RPA's correlation on PBEsol's orbitals, with PAW, cutoffs of 570 eV for the orbitals and 200 eV for the response, and the DFT code's own corrections for that cutoff and for the mesh. It takes the whole slab, without spin, in a cell 22 Å high, with a shifted 2×2 mesh, and the free adsorbate in a box. The slab has Fermi–Dirac smearing of 0.1 eV.", "the functionals": "Plane-wave PAW DFT, with a dipole correction and Gaussian smearing of 0.2 eV, extrapolated to none. r²SCAN+rVV10 relaxed the slabs at a cutoff of 570 eV with a shifted 2×2 mesh, and their energies are single points with a Γ-centred 3×3 mesh. rev-vdW-DF2 and vdW-DF2 each relaxed the lowest structure and its references again, with no search of its own (so a looser form may be lower in it) and with the slab scaled to its own lattice, at 510 eV (570 for vdW-DF2). The free adsorbate is in a box, at Γ with 0.01 eV of smearing. The DFT code's cutoffs are the middle of a smooth edge, and its single points have its search for lower electronic states. The slab's runs have no spin."}, "known_errors": {"beyond DFT": "This sort of face and adsorbate is unchecked against measurements. In tests of convergence alone, a finer mesh or a higher response cutoff moved the RPA by 0.01 eV (1%) on average.", "the functionals": "Against 5 measured energies of small molecules on RuO₂, IrO₂ and TiN, r²SCAN+rVV10 failed our check. It missed them by 0.47 eV on average (41% of their mean), mostly binding too strongly. The other methods' errors in the energies were 31% in rev-vdW-DF2, 17% in vdW-DF2 and 36% in RPBE. None of those adsorbates had Al or Cl. Against the RPA on its own structures, on Cu, Ru, Mo and TiN, r²SCAN+rVV10 bound molecules more strongly by 0.42 eV on average (44%, in 38 cases), and atoms and radicals by 0.45 eV (12%, in 17). rev-vdW-DF2 did so by 21% and 13%. In 70 random cases, two searches that were at least as thorough as this one differed by over 0.05 eV in five (by up to 1.2 eV, or about 50%), and in a sixth only one of them found a minimum with the molecule whole. So a lower structure is missed in a few per cent or more. In 25 cases, 1.3 to 2 times the area moved the energy by 0.02 eV on average (1%), and 0.19 at most. On ten metallic faces two more held layers moved CO's and O's energies by 0.06 eV on average (2%), and by 0.13 at most. "}, "notes": ["The energies count from a single molecule, but its vapour can be largely dimers or larger clusters, from which it would bind less strongly."], "adsorption_energy_eV": {"RPA": -2.68, "r²SCAN+rVV10": -3.01, "rev-vdW-DF2": -2.64, "vdW-DF2": -2.26}, "agreement": "All the methods agree on the sign.", "structure": {"about": "In Å, from the slab's nearest atom, with z along the outward normal.", "cell_ang": [[10.77, 0.0, 0.0], [0.0, 10.77, 0.0], [0.0, 0.0, 27.0]], "adsorbate": ["Al 0.05 -0.25 1.84", "Cl -1.94 0.12 2.55", "Cl 1.76 0.85 2.55", "Cl 0.46 -2.32 2.36"], "nearest_atoms_of_the_slab": ["N 0.00 0.00 0.00", "Ti 0.43 -2.19 -0.27", "Ti 2.16 0.45 -0.27", "Ti -2.17 -0.40 -0.27", "N 0.84 -4.17 -0.21", "N -2.49 1.68 -0.22", "N 1.66 2.51 -0.22", "Ti -0.42 2.16 -0.32", "N -1.67 -2.50 -0.20", "N 2.50 -1.66 -0.20", "N 4.15 0.84 -0.17", "N -4.16 -0.82 -0.17"]}, "run_times": ["the RPA on PBEsol's orbitals, in the DFT code (108 atoms): 215 s on one H200.", "the RPA on PBEsol's orbitals, in the DFT code (104 atoms): 227 s on one H100.", "the RPA on PBEsol's orbitals, for the free adsorbate, in the DFT code (4 atoms): 21 s on one H100."]}